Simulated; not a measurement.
{"formula": "Tl2PbZrS4", "space_group": "C2/c", "property": "Seebeck coefficient against doping and temperature", "of": {"carriers": "electrons"}, "method": {"name": "Boltzmann equation at a constant relaxation time, on HSE06's bands with spin–orbit coupling, as our own script fitted them to its levels and r²SCAN's", "program": "The DFT code and BoltzTraP2 26.3.1", "known_error": "In our tests on 16 doped crystals with gaps under 1 eV in r²SCAN, it missed 66 measured coefficients by 20 μV/K in the median, and nine in ten by under 70."}, "notes": ["BoltzTraP2 interpolated the bands from 196 k-points that symmetry leaves distinct, and misses further points near the edges by about 2 meV.", "Each mass is that of one parabolic band with as many electrons and the same conductivity or Seebeck coefficient.", "The values without an axis are for grains of all orientations side by side. In so low a symmetry the axes are the conductivity's principal ones, which are found anew at each doping and temperature.", "While one sign of carrier conducts, the coefficient depends on how the relaxation time changes with energy, and not on its length. The second set of values has scattering in proportion to the density of states, which in doped crystals missed measurements by more, nearly always falling short, and sometimes had the wrong sign.", "Doping only moves the Fermi level in the static crystal's bands, which is crude at 10²¹ per cm³. Phonon drag and polarons are left out, and whether the crystal can be so doped or so heated isn't calculated.", "The remaining notes are on the crystal's structure and ground state.", "Without spin–orbit coupling, the gap in r²SCAN+rVV10 of a compound of Pb, Bi or Po can be far wider than the real one, as it is in PbTe and Bi₂Te₃.", "With spin–orbit coupling a gap in r²SCAN+rVV10 is usually too narrow, so it needn't be nearer the real one than the gap without."], "caution": "Some of these results are doubtful; see the notes after them.", "values": {"net_doping_per_cm3": [1e+18, 1e+19, 1e+20, 1e+21], "seebeck_coefficient_microvolt_per_K": {"300 K": [-356, -171, -50, null], "600 K": [-450, -257, -103, null], "900 K": [-514, -319, -152, null]}, "seebeck_coefficient_with_scattering_by_density_of_states_microvolt_per_K": {"300 K": [-305, -129, -21, null], "600 K": [-393, -202, -42, null], "900 K": [-443, -248, -71, null]}, "seebeck_coefficient_by_axis_microvolt_per_K": {"best conducting": {"300 K": [-354, -170, -50, null], "600 K": [-448, -256, -102, null], "900 K": [-511, -316, -149, null]}, "second": {"300 K": [-356, -170, -48, null], "600 K": [-448, -255, -102, null], "900 K": [-515, -320, -157, null]}, "third": {"300 K": [-359, -174, -52, null], "600 K": [-454, -260, -105, null], "900 K": [-516, -322, -152, null]}}, "conductivity_over_relaxation_time_1e18_per_ohm_m_s": {"300 K": [0.082, 0.81, 7.2, null], "600 K": [0.077, 0.76, 6.8, null], "900 K": [0.07, 0.69, 6.1, null]}, "conductivity_over_relaxation_time_by_axis_1e18_per_ohm_m_s": {"best conducting": {"300 K": [0.12, 1.1, 9.9, null], "600 K": [0.11, 1.1, 9.3, null], "900 K": [0.096, 0.94, 8.3, null]}, "second": {"300 K": [0.07, 0.69, 6.0, null], "600 K": [0.065, 0.64, 5.6, null], "900 K": [0.059, 0.58, 5.1, null]}, "third": {"300 K": [0.061, 0.61, 5.7, null], "600 K": [0.059, 0.59, 5.4, null], "900 K": [0.054, 0.54, 4.8, null]}}, "undoped_seebeck_coefficient_microvolt_per_K": {"600 K": -52, "900 K": -44}, "undoped_seebeck_coefficient_with_scattering_by_density_of_states_microvolt_per_K": {"600 K": -166, "900 K": -128}, "undoped_seebeck_coefficient_by_axis_microvolt_per_K": {"best conducting": {"600 K": 64, "900 K": 40}, "second": {"600 K": -182, "900 K": -128}, "third": {"600 K": -100, "900 K": -87}}, "undoped_conductivity_over_relaxation_time_1e18_per_ohm_m_s": {"600 K": 2.4e-05, "900 K": 0.0021}, "undoped_conductivity_over_relaxation_time_by_axis_1e18_per_ohm_m_s": {"best conducting": {"600 K": 3.1e-05, "900 K": 0.0027}, "second": {"600 K": 2.1e-05, "900 K": 0.0018}, "third": {"600 K": 1.9e-05, "900 K": 0.0017}}, "undoped_carriers_of_each_sign_per_cm3": {"600 K": 160000000000000.0, "900 K": 1.6e+16}, "fermi_level_above_the_conduction_band_bottom_eV": {"300 K": [-0.04, 0.03, 0.21, null], "600 K": [-0.14, -0.01, 0.19, null], "900 K": [-0.27, -0.08, 0.15, null]}, "conductivity_mass_in_electron_masses": {"300 K": [0.34, 0.35, 0.39, null], "600 K": [0.36, 0.37, 0.42, null], "900 K": [0.4, 0.41, 0.46, null]}, "seebeck_mass_in_electron_masses": {"300 K": [0.34, 0.34, 0.36, null], "600 K": [0.36, 0.36, 0.4, null], "900 K": [0.39, 0.4, 0.45, null]}, "highest_power_factor_over_relaxation_time_1e10_W_per_m_K2_s": {"300 K": 2.5, "600 K": 8.2, "900 K": 15}, "doping_at_that_power_factor_per_cm3": {"300 K": 4e+20, "600 K": 4e+20, "900 K": 3e+20}, "seebeck_coefficient_at_that_power_factor_microvolt_per_K": {"300 K": -34, "600 K": -66, "900 K": -104}, "with_a_coefficient_of_at_least_100_microvolt_per_K": {"highest_power_factor_over_relaxation_time_1e10_W_per_m_K2_s": {"300 K": 2.5, "600 K": 7.2}, "doping_at_that_power_factor_per_cm3": {"300 K": 2e+19, "600 K": 1e+20}, "seebeck_coefficient_at_that_power_factor_microvolt_per_K": {"300 K": -132, "600 K": -101}}, "gap_of_these_bands_eV": 1.19}, "structure": {"cell": {"a": 15.431, "b": 8.226, "c": 6.776, "beta": 109.09}, "sites": [["Tl", "8f", 0.2492, 0.1257, 0.2324], ["Pb", "4e", 0, 0.8767, 0.25], ["Zr", "4e", 0, 0.3778, 0.25], ["S", "8f", 0.0971, 0.396, 0.0024], ["S", "8f", 0.107, 0.1606, 0.4651]], "relaxed_in": "r²SCAN+rVV10", "starting_structure": "a measured one from the Crystallography Open Database"}, "ground_state": {"method": "r²SCAN+rVV10", "program": "dft", "energy_above_hull_meV_per_atom": 0, "magnetic_order": "none"}, "notes_on_the_results": {"notes": ["The bands are r²SCAN's, corrected by a fit to HSE06's own levels at 36 k-points. Near the edges the fit misses a point that is left out of it by about 2 meV, on average.", "The bands have a gap of 1.19 eV, against a gap of 0.92 eV in r²SCAN with spin–orbit coupling.", "Within 0.3 eV of their bottom, the conduction bands have minima at Γ (one valley) and at the zone-boundary point k = (0, 0, 0.5) (one valley, 0.30 eV higher). Here k is in the reciprocal axes of the conventional cell. Valleys with a barrier of under 15 meV between them count as one.", "The undoped values hang on the gap, and the coefficient above all on the assumption that electrons and holes have the same relaxation time. At 600 and 900 K they hold only for a perfect crystal, since a real one's defects can outnumber so few carriers. At 600 K the coefficient can be tens of μV/K off, since the sums count no state over 18 kT from the Fermi level. At 300 K the gap is too wide for the sums to give them.", "A null Seebeck coefficient at one doping is where the Fermi level would lie over 0.5 eV beyond the gap, which wasn't calculated.", "The highest power factor is sought among the dopings of 10¹⁷ to 10²¹ per cm³ that give the coefficient the carriers' own sign, and leave the Fermi level within 0.5 eV of the gap. At 300 and 600 K its coefficient is under 100 μV/K in size, so the carriers' own conduction of heat would leave a poor thermoelectric."]}, "run_times": {"this_property": ["r²SCAN single point (16 atoms, 24 k-points): 10 s on 4 vCPUs (AMD EPYC).", "r²SCAN single point (16 atoms, 120 k-points): 13 s on 16 vCPUs (AMD EPYC).", "r²SCAN single point with band energies (16 atoms, 24 k-points, bands at 76 k-points): 10 s on 16 vCPUs (AMD EPYC).", "r²SCAN single point with band energies, 2 runs (16 atoms, 24 k-points): 10 s (bands at 11 k-points) and 15 s (bands at 22 k-points) on 4 vCPUs (AMD EPYC).", "r²SCAN+SOC single point with band energies, 5 runs (16 atoms, 24 k-points): from 10 s (bands at 6 k-points) to 77 s (bands at 91 k-points) on 16 vCPUs (AMD EPYC), summing to 3.5 min.", "Gaussian-process model of a hybrid's correction to the bands, 3 runs: 1 to 2 s each on 4 vCPUs, summing to 4 s.", "HSE06+SOC single point with band energies, 3 runs (16 atoms, 12 k-points, light settings): from 74 s (bands at 9 k-points) to 1.9 min (bands at 12 k-points) on 32 vCPUs (AMD EPYC), summing to 4.4 min.", "BoltzTraP2, band interpolation and Boltzmann transport (16 atoms, 10 bands, 196 irreducible k-points): 5 s on 4 vCPUs (AMD EPYC).", "BoltzTraP2, band interpolation and search for valleys (16 atoms, 10 bands, 196 irreducible k-points): 3 s on 4 vCPUs (AMD EPYC).", "Together these used 3.4 vCPU-hours."]}}